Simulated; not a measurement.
{"formula": "NaAcSe2", "space_group": "R-3m", "property": "Bader charges", "method": {"name": "r²SCAN+rVV10, with Bader's analysis of the density", "program": "our DFT code", "known_error": "In our tests on over 100 crystals, our DFT code's and VASP's mean charges of an element differed by 0.01 e in the median, and by about 0.3 e at most, in perchlorates, where our DFT code's match a calculation with all the electrons."}, "notes": ["A Bader charge is not an oxidation state: in a salt it's usually smaller, and in an alloy it also counts how the atoms share the space.", "Our own script averages the atoms' charges, and gives any maximum of the density on a bond between two like atoms of a non-metal or metalloid to those atoms.", "The values leave out spin–orbit coupling.", "The remaining notes are on the crystal's structure and ground state.", "The gap in r²SCAN+rVV10 is typically 20 to 30% too narrow, by our tests."], "values": {"mean_charges_e": {"Na": 0.86, "Ac": 1.99, "Se": -1.43}, "mean_basin_volumes_Å3": {"Na": 10.2, "Ac": 25.7, "Se": 42.1}}, "structure": {"cell": {"a": 4.486, "c": 20.654}, "sites": [["Na", "3a", 0, 0, 0], ["Ac", "3b", 0, 0, 0.5], ["Se", "6c", 0, 0, 0.2497]], "relaxed_in": "r²SCAN+rVV10", "starting_structure": "a calculated one from the Alexandria database"}, "ground_state": {"method": "r²SCAN+rVV10", "program": "our DFT code", "energy_above_hull_meV_per_atom": 0, "magnetic_order": "none"}, "run_times": {"this_property": ["Our DFT code, r²SCAN+rVV10 single point with Bader charges (4 atoms, 338 k-points): 27 s on 4 vCPUs (Intel Xeon)."]}}